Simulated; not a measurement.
{"property": "hyperfine couplings of a paramagnetic defect, as ESR and ENDOR would see them", "host": "wurtzite AlN", "formula": "AlN", "defect": "Ge on a site of Al next to Sc on a site of Al", "symbol": "Ge_Al–Sc_Al", "charge": 0, "spin_S": "1/2", "method": "Every coupling is calculated by DFT, and not measured, in the plane-wave PAW program VASP 6.6.1 (a patched build), with the tensors as in Szász, Hornos, Marsman and Gali (Phys. Rev. B 88, 075202). Each is under its method's name: the screened hybrid HSE06; DD-PBE0, an unscreened hybrid with a share of 1/ε∞ = 0.236 of exact exchange (with ε∞ from r²SCAN in our DFT code); the meta-GGA r²SCAN; or the GGA PBEsol. With less exact exchange a trapped carrier tends to spread further. The cell has 160 sites, on r²SCAN's lattice from our DFT code, with the Γ point alone, a cutoff of 400 eV and the PAW files Al_GW, Ge_d_GW, N and Sc_sv. The starting structure and the spin came from an earlier search over sites, shapes and spins, in r²SCAN and HSE06 in our DFT code. HSE06 relaxed it at that spin, aiming at forces under 0.05 eV/Å. Each method was then made self-consistent at that one structure and spin, from HSE06's orbitals. To show the one k-point's error, which is probably smaller in the hybrids, PBEsol was also run on a 2×2×2 Monkhorst–Pack mesh. The contact term includes VASP's perturbative term for the core's polarisation at N and Sc, which VASP finds with a GGA's potential in every method. It leaves out the frozen core's polarisation at Al and Ge. The calculation is scalar-relativistic, with no spin–orbit coupling, and so has no g shift and no orbital term. It has no vibrations either. Nuclear spins, moments and abundances are from EasySpin's table, after Stone (IAEA INDC(NDS)-0658 and 0650).", "lab_check": "For nuclei other than transition-metal guests' own, the method passed its check against 73 measured couplings of 45 centres: HSE06's median error in a coupling's size was 7%, with 65 within 30%. DD-PBE0's was 7%, r²SCAN's 10% and PBEsol's 19%. HSE06's median error in 16 measured quadrupole couplings' sizes was 8%, and 58 of 71 centres had the point group of their source's model. Signs weren't checked, and many of the measured values were read from abstracts or from others' tables. Another 8 measured centres have no finished calculation.", "known_error": "In tests in HSE06 on a few centres, the largest coupling of the atom with the most spin changed by up to 7% in a cell twice as large (5 centres, in SiC, AlN, Si₃N₄ and HfO₂), by up to 3% with a higher cutoff and finer grids (9 centres), and by under 1% when relaxed further (10). In the first two of those tests, weaker couplings changed by up to 11% and 6%. All of those were at the Γ point. For five more centres in smaller cells of InGaZnO₄, In₂O₃ and ZnO, three of them at a mean-value point, the higher cutoff and finer grids changed none by over 4%. In narrower gaps the spin reaches further, and the errors are larger: for Se⁺ in Si, in PBEsol, 512 sites on a mesh changed the nearest Si's coupling by about 20%, and a weaker one by over a factor of two. Each PAW file was tested on a few small radicals or free ions, against all-electron X2C in PySCF in the same functional, with the coupling's operator by our own code. Each isotope below has VASP's error in a for the worst test with s-like spin, and for the worst with pure p or d spin, whose a comes from polarisation alone, where there was such a test. Those errors are percentages of the all-electron HSE06 value, and a positive one lies on the side away from zero. With p or d spin, much of r²SCAN's and PBEsol's difference from HSE06 in a is this error in the core's treatment, so b and the atoms' spins compare the functionals more fairly. The field gradients weren't tested in that way. Quadrupole couplings of B, Zn, Ga, Ge and In may be somewhat off. Searching 61 defects again, with three times the random moves, found a lower state at 7 of their 183 stable charges (4%).", "definitions": "Couplings are for H = S·A·I, with the state's whole spin S, and include the sign of the isotope's magnetic moment. The isotropic part a is the contact term. The axial part b is half of the dipolar principal value of largest size, so an axial tensor has a + 2b along its axis and a − b across it. At g = 2, 28.0 MHz splits a line by 1 mT. Vzz is the electric field gradient's principal value of largest size, and η is |Vxx − Vyy|/|Vzz|. In the methods other than HSE06, b and Vzz are from the principal values whose axes lie nearest to HSE06's. An atom's spin is the net spin, in electrons, of all the space that is nearer to it than to any other atom, so a vacancy's is shared among its neighbours. The parts by angular momentum are those within its PAW sphere, which misses much of a diffuse orbital and can take in some of a neighbour's. Places are in Å from the defect's middle. They and the axes are in the Cartesian frame of the primitive cell below. A small v is a vacancy.", "notes": ["In the search this charge was never the lowest, at any Fermi level in the gap, so it would be seen only out of equilibrium, as after light or irradiation.", "The quadrupole coupling of Al may be somewhat too small, through its PAW file."], "structure_in_HSE06": {"in_words": "One Sc lies on a 4-fold site of Al, with 4 N at 2.05 to 2.10 Å. One Ge lies on a 4-fold site of Al, with 4 N at 1.89 to 1.97 Å. Those two atoms are 2.86 Å apart.", "atoms_as_element_x_y_z_spin": ["Sc -0.69 1.25 -0.05 0.20", "Ge 0.69 -1.25 0.05 0.24", "N 1.08 0.42 -0.75 0.11", "N -0.75 -2.32 -0.66 0.10", "N 0.86 -1.37 1.97 0.09", "N 2.30 -2.21 -0.56 -0.01", "N -2.43 0.37 -0.67 0.02", "N -0.72 1.36 2.04 0.02", "N -0.72 3.27 -0.63 0.01"]}, "spin_on_all_atoms_by_element": {"HSE06": {"Al": 0.15, "Ge": 0.24, "N": 0.41, "Sc": 0.2}, "DD-PBE0": {"Al": 0.15, "Ge": 0.24, "N": 0.41, "Sc": 0.2}, "r²SCAN": {"Al": 0.14, "Ge": 0.24, "N": 0.43, "Sc": 0.2}, "PBEsol": {"Al": 0.18, "Ge": 0.22, "N": 0.43, "Sc": 0.18}, "PBEsol on the mesh": {"Al": 0.16, "Ge": 0.23, "N": 0.42, "Sc": 0.19}}, "isotopes": {"⁷³Ge": {"I": "9/2", "γ/2π_MHz/T": -1.49, "Q_barn": -0.19, "natural_abundance_percent": 7.73, "tests_on_radicals": {"with s-like spin": {"all_electron_a_in_HSE06_MHz": -209, "VASP's_error_percent": {"HSE06": -3, "r²SCAN": -4, "PBEsol": 0}}, "with pure p spin": {"all_electron_a_in_HSE06_MHz": -60.2, "VASP's_error_percent": {"HSE06": -12, "r²SCAN": -18, "PBEsol": 1}}, "VASP's_error_in_b_in_HSE06_percent": -1}}, "⁴⁵Sc": {"I": "7/2", "γ/2π_MHz/T": 10.359, "Q_barn": -0.22, "natural_abundance_percent": 100.0, "tests_on_radicals": {"with pure d spin": {"all_electron_a_in_HSE06_MHz": -230, "VASP's_error_percent": {"HSE06": 3, "r²SCAN": -24, "PBEsol": 4}}, "with s-like spin": {"all_electron_a_in_HSE06_MHz": 1569, "VASP's_error_percent": {"HSE06": -4, "r²SCAN": 1, "PBEsol": -4}}, "VASP's_error_in_b_in_HSE06_percent": 13}}, "¹⁴N": {"I": "1", "γ/2π_MHz/T": 3.078, "Q_barn": 0.02044, "natural_abundance_percent": 99.632, "tests_on_radicals": {"with s-like spin": {"all_electron_a_in_HSE06_MHz": 127, "VASP's_error_percent": {"HSE06": 2, "r²SCAN": 13, "PBEsol": 5}}, "with pure p spin": {"all_electron_a_in_HSE06_MHz": 26.2, "VASP's_error_percent": {"HSE06": 6, "r²SCAN": 67, "PBEsol": 22}}, "VASP's_error_in_b_in_HSE06_percent": 3}}, "²⁷Al": {"I": "5/2", "γ/2π_MHz/T": 11.103, "Q_barn": 0.1466, "natural_abundance_percent": 100.0, "tests_on_radicals": {"with s-like spin": {"all_electron_a_in_HSE06_MHz": 640, "VASP's_error_percent": {"HSE06": -1, "r²SCAN": -5, "PBEsol": 0}}, "with pure p spin": {"all_electron_a_in_HSE06_MHz": -118, "VASP's_error_percent": {"HSE06": 4, "r²SCAN": 11, "PBEsol": -4}}, "VASP's_error_in_b_in_HSE06_percent": 0}}}, "about_the_shells": "No symmetry was imposed on the runs. The approximate point group has those of the crystal's operations that keep the nearby atoms within 0.07 Å (0.2 Å in a flexible network, if its bonds match), and the main spins and their couplings within 15%, in HSE06 or on a mesh if one was run. Spins and tensors are averaged over it, since the supercell and its k-point often have less symmetry than the defect. Where they split like nuclei by more than that, the group found is too low. A shell is the nuclei of one element that lie about as far from the defect's middle and whose principal values match within about 5% of the largest, by symmetry or by chance. Its values are their mean, and its place, neighbours and axis are those of one of them. Only the defect's own atoms, those with the most spin and the most strongly coupled are given, and none that lies nearly as close to the defect's image in the next cell. The values are for one frozen structure, whose spin can be gathered on fewer atoms than ESR finds. A real centre that hops or tunnels between like distortions shows their average, and one on another of the host's sites may differ.", "approximate_point_group": "C1", "shells": [{"nucleus": "⁷³Ge", "count": 1, "role": "the defect's own and the one with the most spin in HSE06", "place_Å": "0.69 -1.25 0.05", "neighbours": "4 N at 1.89 to 1.97 Å", "spin_on_each_atom": {"HSE06": 0.239, "DD-PBE0": 0.238, "r²SCAN": 0.236, "PBEsol": 0.216, "PBEsol on the mesh": 0.226}, "spin_in_its_sphere_in_HSE06": {"s": 0.041, "p": 0.058, "d": 0.025}, "isotropic_a_MHz": {"HSE06": -151, "DD-PBE0": -151, "r²SCAN": -168, "PBEsol": -181, "PBEsol on the mesh": -181}, "axial_b_MHz": {"HSE06": -9.93, "DD-PBE0": -9.87, "r²SCAN": -9.84, "PBEsol": -7.85, "PBEsol on the mesh": -8.45}, "principal_values_in_HSE06_MHz": [-171, -142, -141], "axis_of_b_in_HSE06": "0.80 -0.52 -0.30", "quadrupole_coupling_eQVzz/h_MHz": {"HSE06": -16.6, "DD-PBE0": -16.5, "r²SCAN": -16.4, "PBEsol": -13.3, "PBEsol on the mesh": -14.6}, "η_in_HSE06": 0.61}, {"nucleus": "⁴⁵Sc", "count": 1, "role": "the defect's own", "place_Å": "-0.69 1.25 -0.05", "from_the_nearest_atom_with_the_most_spin_Å": 2.86, "neighbours": "4 N at 2.05 to 2.10 Å", "spin_on_each_atom": {"HSE06": 0.203, "DD-PBE0": 0.203, "r²SCAN": 0.195, "PBEsol": 0.179, "PBEsol on the mesh": 0.194}, "spin_in_its_sphere_in_HSE06": {"s": 0.005, "p": 0.02, "d": 0.126}, "isotropic_a_MHz": {"r²SCAN": 36.6}, "core's_part_of_a_in_HSE06_MHz": -23.6, "axial_b_MHz": {"HSE06": 22.0, "DD-PBE0": 22.2, "r²SCAN": 21.8, "PBEsol": 19.6, "PBEsol on the mesh": 21.7}, "principal_values_in_HSE06_MHz": [69.1, 5.93, 0.09], "axis_of_b_in_HSE06": "-0.06 0.96 -0.28", "quadrupole_coupling_eQVzz/h_MHz": {"HSE06": -12.6, "DD-PBE0": -12.6, "r²SCAN": -12.3, "PBEsol": -11.1, "PBEsol on the mesh": -11.8}, "η_in_HSE06": 0.33}, {"nucleus": "¹⁴N", "count": 1, "place_Å": "-0.75 -2.32 -0.66", "from_the_nearest_atom_with_the_most_spin_Å": 1.93, "neighbours": "3 Al at 1.88 to 1.92 Å and 1 Ge at 1.93 Å", "spin_on_each_atom": {"HSE06": 0.105, "DD-PBE0": 0.105, "r²SCAN": 0.11, "PBEsol": 0.103, "PBEsol on the mesh": 0.103}, "spin_in_its_sphere_in_HSE06": {"s": 0.017, "p": 0.059}, "isotropic_a_MHz": {"HSE06": 51.8, "DD-PBE0": 51.8, "r²SCAN": 56.5, "PBEsol": 53.7, "PBEsol on the mesh": 50.1}, "core's_part_of_a_in_HSE06_MHz": -3.72, "axial_b_MHz": {"HSE06": 4.61, "DD-PBE0": 4.62, "r²SCAN": 4.88, "PBEsol": 4.29, "PBEsol on the mesh": 4.41}, "principal_values_in_HSE06_MHz": [61.0, 47.3, 47.1], "axis_of_b_in_HSE06": "0.34 0.81 0.48", "quadrupole_coupling_eQVzz/h_MHz": {"HSE06": 1.71, "DD-PBE0": 1.71, "r²SCAN": 1.7, "PBEsol": 1.65, "PBEsol on the mesh": 1.64}, "η_in_HSE06": 0.18}, {"nucleus": "¹⁴N", "count": 1, "place_Å": "0.86 -1.37 1.97", "from_the_nearest_atom_with_the_most_spin_Å": 1.93, "neighbours": "3 Al at 1.88 to 1.91 Å and 1 Ge at 1.93 Å", "spin_on_each_atom": {"HSE06": 0.086, "DD-PBE0": 0.086, "r²SCAN": 0.089, "PBEsol": 0.086, "PBEsol on the mesh": 0.087}, "spin_in_its_sphere_in_HSE06": {"s": 0.014, "p": 0.044}, "isotropic_a_MHz": {"HSE06": 43.8, "DD-PBE0": 43.8, "r²SCAN": 47.3, "PBEsol": 47.4, "PBEsol on the mesh": 43.0}, "core's_part_of_a_in_HSE06_MHz": -2.65, "axial_b_MHz": {"HSE06": 3.47, "DD-PBE0": 3.49, "r²SCAN": 3.67, "PBEsol": 3.28, "PBEsol on the mesh": 3.47}, "principal_values_in_HSE06_MHz": [50.7, 40.4, 40.2], "axis_of_b_in_HSE06": "0.38 -0.31 0.87", "quadrupole_coupling_eQVzz/h_MHz": {"HSE06": 1.71, "DD-PBE0": 1.71, "r²SCAN": 1.71, "PBEsol": 1.67, "PBEsol on the mesh": 1.61}, "η_in_HSE06": 0.25}, {"nucleus": "¹⁴N", "count": 1, "place_Å": "1.08 0.42 -0.75", "from_the_nearest_atom_with_the_most_spin_Å": 1.89, "neighbours": "2 Al at 1.84 to 1.86 Å, 1 Ge at 1.89 Å and 1 Sc at 2.08 Å", "spin_on_each_atom": {"HSE06": 0.107, "DD-PBE0": 0.108, "r²SCAN": 0.11, "PBEsol": 0.102, "PBEsol on the mesh": 0.105}, "spin_in_its_sphere_in_HSE06": {"s": 0.012, "p": 0.062}, "isotropic_a_MHz": {"HSE06": 35.8, "DD-PBE0": 35.7, "r²SCAN": 39.4, "PBEsol": 35.4, "PBEsol on the mesh": 31.9}, "core's_part_of_a_in_HSE06_MHz": -4.35, "axial_b_MHz": {"HSE06": 5.14, "DD-PBE0": 5.16, "r²SCAN": 5.33, "PBEsol": 4.67, "PBEsol on the mesh": 4.91}, "principal_values_in_HSE06_MHz": [46.0, 30.7, 30.5], "axis_of_b_in_HSE06": "0.41 0.77 -0.49", "quadrupole_coupling_eQVzz/h_MHz": {"HSE06": 1.91, "DD-PBE0": 1.92, "r²SCAN": 1.9, "PBEsol": 1.88, "PBEsol on the mesh": 1.83}, "η_in_HSE06": 0.94}, {"nucleus": "²⁷Al", "count": 1, "place_Å": "2.42 -2.26 2.51", "from_the_nearest_atom_with_the_most_spin_Å": 3.17, "neighbours": "4 N at 1.88 to 1.89 Å", "spin_on_each_atom": {"HSE06": 0.013, "DD-PBE0": 0.013, "r²SCAN": 0.014, "PBEsol": 0.015, "PBEsol on the mesh": 0.014}, "spin_in_its_sphere_in_HSE06": {"s": 0.003, "p": 0.004, "d": 0.001}, "isotropic_a_MHz": {"HSE06": 31.9, "DD-PBE0": 32.1, "r²SCAN": 32.8, "PBEsol": 36.2, "PBEsol on the mesh": 28.3}, "axial_b_MHz": {"HSE06": 2.05, "DD-PBE0": 2.06, "r²SCAN": 2.1, "PBEsol": 1.93, "PBEsol on the mesh": 2.1}, "principal_values_in_HSE06_MHz": [36.0, 29.9, 29.8], "axis_of_b_in_HSE06": "0.88 -0.47 -0.04", "quadrupole_coupling_eQVzz/h_MHz": {"HSE06": 1.7, "DD-PBE0": 1.7, "r²SCAN": 1.66, "PBEsol": 1.65, "PBEsol on the mesh": 1.61}, "η_in_HSE06": 0.32}, {"nucleus": "²⁷Al", "count": 1, "place_Å": "-0.73 -4.08 -0.01", "from_the_nearest_atom_with_the_most_spin_Å": 3.17, "neighbours": "4 N at 1.87 to 1.90 Å", "spin_on_each_atom": {"HSE06": 0.01, "DD-PBE0": 0.01, "r²SCAN": 0.01, "PBEsol": 0.011, "PBEsol on the mesh": 0.011}, "spin_in_its_sphere_in_HSE06": {"s": 0.002, "p": 0.002, "d": 0.002}, "isotropic_a_MHz": {"HSE06": 17.9, "DD-PBE0": 18.0, "r²SCAN": 18.9, "PBEsol": 22.0, "PBEsol on the mesh": 18.4}, "axial_b_MHz": {"HSE06": 1.45, "DD-PBE0": 1.45, "r²SCAN": 1.51, "PBEsol": 1.35, "PBEsol on the mesh": 1.48}, "principal_values_in_HSE06_MHz": [20.8, 16.6, 16.2], "axis_of_b_in_HSE06": "0.16 -0.66 0.74", "quadrupole_coupling_eQVzz/h_MHz": {"HSE06": -2.19, "DD-PBE0": -2.19, "r²SCAN": -2.13, "PBEsol": -2.2, "PBEsol on the mesh": -2.01}, "η_in_HSE06": 0.4}, {"nucleus": "²⁷Al", "count": 1, "caution": "Some of these results are doubtful; see the notes after them.", "place_Å": "-3.83 -2.24 2.48", "from_the_nearest_atom_with_the_most_spin_Å": 5.23, "neighbours": "4 N at 1.88 to 1.90 Å", "spin_on_each_atom": {"HSE06": 0.004, "DD-PBE0": 0.004, "r²SCAN": 0.005, "PBEsol": 0.005, "PBEsol on the mesh": 0.004}, "spin_in_its_sphere_in_HSE06": {"s": 0.002, "p": 0.001}, "isotropic_a_MHz": {"HSE06": 17.3, "DD-PBE0": 17.4, "r²SCAN": 17.9, "PBEsol": 21.0, "PBEsol on the mesh": 13.4}, "axial_b_MHz": {"HSE06": 0.66, "DD-PBE0": 0.66, "r²SCAN": 0.68, "PBEsol": 0.55, "PBEsol on the mesh": 0.63}, "principal_values_in_HSE06_MHz": [18.6, 16.6, 16.6], "axis_of_b_in_HSE06": "0.86 0.51 -0.09", "quadrupole_coupling_eQVzz/h_MHz": {"HSE06": 1.81, "DD-PBE0": 1.82, "r²SCAN": 1.78, "PBEsol": 1.71, "PBEsol on the mesh": 1.71}, "η_in_HSE06": 0.48, "notes_on_the_results": {"caution": ["Between the one k-point and the mesh, PBEsol differs by over a third in this shell's largest hyperfine coupling, so every method is rough there."]}}], "agreement_between_methods": {"about": "Each is against HSE06. The overlap is 1 − Σ|s − s′|/Σ(|s| + |s′|) over all atoms, and is 1 where their spins are the same. The counts and the mean are over the shells above that have a principal value of 5 MHz or more in HSE06, and the mean is of the changes' sizes, in the principal value whose axis lies nearest to that of HSE06's largest. DD-PBE0 has nearly HSE06's share of exact exchange in this host, so their agreement is little test.", "DD-PBE0": {"overlap_of_the_atoms'_spins": 1.0, "shells_with_the_same_sign_of_a": "8 of 8", "same_strongest_shell": true, "mean_change_in_the_largest_principal_value_percent": 0}, "r²SCAN": {"overlap_of_the_atoms'_spins": 0.98, "shells_with_the_same_sign_of_a": "8 of 8", "same_strongest_shell": true, "mean_change_in_the_largest_principal_value_percent": 8}, "PBEsol": {"overlap_of_the_atoms'_spins": 0.93, "shells_with_the_same_sign_of_a": "8 of 8", "same_strongest_shell": true, "mean_change_in_the_largest_principal_value_percent": 11}}, "host_crystal": {"space_group": "P6_3mc", "primitive_cell_Å": ["3.1071 0.0000 0.0000", "-1.5536 2.6908 0.0000", "0.0000 0.0000 4.9789"], "supercell_matrix": [[-4, 0, 0], [1, -2, 2], [2, 5, 0]], "nearest_image_Å": 12.4}, "run_times": ["a rough start in PBEsol or PBEsol+U, an HSE06 relaxation, and the couplings in HSE06 and then in the three other methods, and in PBEsol on a mesh, in VASP (160 atoms): 3,431 s on 16 vCPUs (Intel Xeon)."]}